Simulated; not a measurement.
{"material": "amorphous SiO₂/largely crystalline HfO₂ with an oxide layer of 50% Po and 50% Zr", "family": "dipole layers between amorphous silica and largely crystalline hafnia", "design": {"dopant": "Zr", "codopant": "Po", "share": 50}, "added_cations_1e14_per_cm2": {"Po": 3.63, "Zr": 3.63}, "method": "Learned potentials made this structure. NEP89 quenched the two films, and PET-MAD relaxed them, and then, with every mass set to 25 u, melted the middle of the stack at 5000 K, held it at 3200 K for 4.5 ps, cooled it to 1400 K in 9 ps and then to 100 K, and relaxed it. r²SCAN in our DFT code at 500 eV (PAW, Γ point, dipole correction) then relaxed it for up to 12 steps, towards 0.12 eV/Å. Atoms tagged 0 stayed where the potentials put them, and those tagged 2 moved as one body. The undoped stacks' and crystalline oxides' values were calculated beforehand in our DFT code, with the same PAW files. A threshold shift is the vacuum step of a blank, which is the same stack with a layer of HfO₂, less this stack's.", "check_against_measurements": {"summary": "This method missed its check against measured shifts twice. At first, against the stack with no layer, only three of La, Al, Y, Mg and Sc had the right sign, where four were asked. The blank was brought in after that, and Ti, Ta, Sr and three lanthanides were tried, the last with Y standing in for them in the melt. Differences between layers were then 0.32 V off (root mean square), where 0.25 was allowed and predicting no change gives 0.44. Against the blank, ten of the 11 shifts were too negative, and two of the three measured as positive weren't reproduced. The most negative shift was about twice the largest reported for it, and for the four new elements with negative measured shifts, differences were no better than predicting none. So the check supports a large change's direction, and not its size. Most measured doses are unknown, and two values are inferred from abstracts. The other elements, and the gap, thickness and energy, are unchecked.", "properties": {"threshold shift": {"bar": "missed, with differences between layers 0.32 V off, where 0.25 was allowed and predicting no change gives 0.44, and two of three measured positive shifts not reproduced", "least_change_taken_as_resolved": "0.75 V"}}}, "limits": "There is no silicon channel, gate metal or fixed charge, and the layer was put at the interface by hand. The potentials have no explicit long-range electrostatics. PET-MAD's energies favour large dipoles more than r²SCAN's do, so it probably exaggerates differences between layers. The slab's free faces can set its gap. The melt's height is fixed by an assumed volume for each oxide, which the added thickness mostly repeats.", "zero_of_the_shifts": "The blank only adds HfO₂ to HfO₂, which should shift nothing, yet its vacuum step lies 0.26 ± 0.05 V from that of the stack with no layer, for an unknown cause. So the zero of these shifts is unsure by about that much, and those from the blank were mostly more negative than the measured ones.", "cells": 125, "threshold_shift_V": {"mean": -0.656, "standard_error": 0.065}, "added_thickness_angstrom": {"mean": 2.879, "standard_error": 0.026}, "slab_gap_r2SCAN_plus_HSE06_opening_eV": {"mean": 4.018, "standard_error": 0.059}, "energy_per_cation_from_crystalline_oxide_eV": {"mean": 0.107, "standard_error": 0.028}, "single_cells_shifts_V": [0.43, 0.26, -2.2, -1.95, 0.81, 0.13, -1.54, -1.09, -0.55, -1.0, -0.71, -1.26, -0.34, -1.43, 0.52, -0.92, -1.45, -0.13, 0.01, -0.66, 0.53, -1.48, -1.57, -0.03, -0.53, -0.97, -2.62, -1.1, -0.28, -0.04, -2.16, -1.27, -1.73, 0.58, -0.83, -1.37, 0.75, -0.0, -1.28, -0.55, 0.27, -2.09, 0.07, -1.54, -0.17, 0.51, 0.71, 0.58, -1.78, 0.16, -0.43, -1.04, -1.05, -0.51, -0.4, -1.1, -0.29, -0.1, -0.0, -0.97, -0.09, -1.17, 0.17, -0.09, -0.25, -1.05, -1.17, -0.69, -0.75, -0.5, 0.61, -0.65, -1.59, -0.72, -0.54, -1.67, -1.49, -2.1, -0.11, -0.22, -1.81, -0.07, -0.04, -1.07, -0.18, -0.86, -0.28, -0.38, -0.63, -0.16, 0.07, -1.19, -0.05, -1.72, -0.26, -0.81, -1.89, -0.84, -0.81, -0.79, -1.55, -0.58, -0.91, -0.99, -0.51, -1.33, -0.95, -1.27, -0.98, -0.4, -1.27, -0.35, -0.51, -0.54, 0.05, -0.39, 0.31, -0.67, 0.4, -0.94, -0.18, -1.18, -0.99, 0.1, -0.32], "report": "Means over 125 cells, each ± its standard error. Learned potentials melted, quenched and relaxed them, and r²SCAN relaxed their middles further.\nLeft out: 2 because the gap was under 0.2 eV; 1 because an atom of the melt reached an outer face.\nThreshold shift from the blank: −0.66 ± 0.07 V. Single cells scatter by 0.73 V, with quartiles of −1.17, −0.63 and −0.10 V.\nThat is a dipole of −0.24 ± 0.02 D for each added cation, counted positive where the hafnia's side is positive.\nFrom the stack with no layer, the shift would be −0.39 ± 0.07 V. The check against measurements didn't settle which zero is better.\nFormal ionic charges on the same atoms, with no electronic screening, would give −5.34 ± 0.48 V from the blank.\nIn 4 of the cells, HSE06 at fixed atoms moves the shift by −0.04 ± 0.03 V. That isn't included.\nNo measured shift was compared for Po.\nNo measured shift was compared for Zr.\nPo: effective coordination number 3.7, with Po–O bonds of 2.08 Å. Of its oxygens, 37% also bind Si and 45% Hf. Its depths have a standard deviation of 2.0 Å.\nZr: effective coordination number 5.3, with Zr–O bonds of 2.08 Å. Of its oxygens, 28% also bind Si and 62% Hf. Its depths have a standard deviation of 2.0 Å.\nAgainst the stack with no layer, Si–O–Si bridges change by −2.3 ± 0.2 a cell, and oxygens on just one Si by +4.7 ± 0.4. Against the blank, whose HfO₂ itself opens about two bridges, they change by −0.2 ± 0.2 and +0.6 ± 0.4.\nCells with an O–O bond: 1.\nThickness added to the stack with no layer: +2.88 ± 0.03 Å. The melt was held 2.87 Å taller, by an assumed 39.5 Å³ for each added cation with its oxygen, so this thickness mostly repeats an input.\nGap of the whole slab: 4.02 ± 0.06 eV, against 5.09 in the blank. It is r²SCAN's mean of 3.08 eV, plus the 0.94 eV that HSE06 adds in 4 of the cells.\nIn r²SCAN the highest filled state lies 93% on O, with 43% in the two unmelted outer layers. In r²SCAN the lowest empty state lies 46% on O, 45% on Po, with 1% in the two unmelted outer layers. A state's shares are as our DFT code divides it among the atoms, and another division would give other shares.\nEnergy to take in a cation from PoO₂ (space group 225, relaxed in r²SCAN in VASP) and ZrO₂ (space group 14, relaxed in r²SCAN in VASP): +0.11 ± 0.03 eV. It includes what the fast quench leaves in the glass.\nr²SCAN's root mean square force on the melted atoms was 0.38 eV/Å before it relaxed them. The largest force left in a cell has a median of 0.12 eV/Å, and is at most 4.96.", "run_times": ["melt and quench of 2 cells with the learned potential PET-MAD, 64 runs (168 atoms): 2,238 to 5,325 s each on 4 vCPUs (AMD EPYC, Intel Xeon).", "r²SCAN relaxation in our DFT code, 127 runs (168 atoms): 553 to 5,381 s each on 16 vCPUs (AMD EPYC, Intel Xeon).", "HSE06 single point in our DFT code, 4 runs (168 atoms): 785 to 1,457 s each on 16 vCPUs (AMD EPYC, Intel Xeon)."]}